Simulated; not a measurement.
{"formula": "C5H8O4", "space_group": "C2/c", "property": "relaxed structure and formation energy", "method": {"name": "r²SCAN+rVV10", "program": "dft", "known_error": "On molecular and organic crystals with hydrogen in our tests, none with a Hubbard U, it put 14 formation energies 0.1 eV per atom below their measured enthalpies, and made volumes 5% too small, on average. Its competing phases and elements may have used any of our builds. Put on one zero, their energies agreed within 0.13 meV per atom in nine of ten, but about one magnetic run in fifty ended in another state."}, "notes": ["The hull is built from a list of measured and predicted phases of these elements, in the same method. Most of those were relaxed by a learned potential and then loosely by DFT, which in a few left the potential's cell as it was.", "The formation energy leaves out zero-point energy, which matters with so much hydrogen.", "The cohesive energy is relative to free atoms, and not to free molecules.", "An organic compound can lie far above the hull and still keep, since its bonds change only over high barriers.", "The groups are judged by their atoms' distances, and leave out bonds to metals.", "A label such as C1 counts that element's sites, in the structure's order.", "The formation energy is relative to graphite, H₂ molecules and O₂ molecules.", "In a crystal of molecules, the gap in r²SCAN+rVV10 was typically 35 to 45% narrower than by G₀W₀ in our tests."], "values": {"formation_energy_eV_per_atom": -0.635, "energy_above_hull_meV_per_atom": 118, "cohesive_energy_eV_per_atom": 4.67, "band_gap_eV": 5.51, "gap_is_direct": false, "least_direct_gap_eV": 5.52, "density_g_per_cm3": 1.6, "volume_Å3_per_atom": 8.05, "magnetic_order": "none", "covalent_groups_of_non_metals_per_formula_unit": {"C5H8O4": 1}, "dimensions_of_bonding": 0, "is_polar": false, "nearest_neighbours_Å": {"H–O": 1.01, "C–H": 1.09, "C–O": 1.23}, "neighbours": {"C1 and C2": "2 H at 1.09 to 1.10 Å (105 to 107° apart) and 2 C at 1.49 to 1.52 Å (C–C–C 108 to 117°)", "C3": "2 O at 1.23 and 1.32 Å (123° apart) and 1 C at 1.49 Å", "H1, H2 and H3": "1 C at 1.09 to 1.10 Å", "H4": "1 O at 1.01 Å, facing 1 O at 1.60 Å (O–H···O 174°)", "O1": "1 C at 1.23 Å", "O2": "1 H at 1.01 Å and 1 C at 1.32 Å"}, "lowest_mixture_of_other_formulas": [{"formula": "H2O", "space_group": "R-3", "share_of_atoms": 0.706, "formation_energy_eV_per_atom": -1.067, "structure_is_from": "the Materials Project"}, {"formula": "C", "share_of_atoms": 0.294}], "energy_above_that_mixture_meV_per_atom": 118}, "measured": ["Measured at 298 K: a = 12.968 Å, b = 4.830 Å, c = 9.982 Å and β = 96.87° (Journal of the American Chemical Society, 2000; COD 4116151). The relaxed volume is 11.8% smaller. In the measured cell, the relaxed fractional coordinates put every atom but H within 0.12 Å of its measured place, and every H within 0.29 Å. A measured place of H is often rough, above all where it was found with X-rays, which hardly see H and put it too near the atom that it is bonded to.", "Measured: volume 9.13 Å³/atom (298 K, diffraction).", "Measured: volume 8.69 Å³/atom (130 K, diffraction)."], "structure": {"cell": {"a": 12.894, "b": 4.631, "c": 9.33, "beta": 100.76}, "sites": [["C", "4e", 0, 0.1436, 0.25], ["C", "8f", 0.0801, 0.049, 0.6956], ["C", "8f", 0.1547, 0.0961, 0.1142], ["H", "8f", 0.0394, 0.2845, 0.3376], ["H", "8f", 0.0395, 0.2122, 0.6197], ["H", "8f", 0.1261, 0.1732, 0.7846], ["H", "8f", 0.2147, 0.4626, 0.953], ["O", "8f", 0.1352, 0.3251, 0.0475], ["O", "8f", 0.2414, 0.0537, 0.614]], "relaxed_in": "r²SCAN+rVV10", "before_relaxation": {"source": "a measured one from the Crystallography Open Database", "space_group": "C2/c", "cell": {"a": 12.968, "b": 4.83, "c": 9.982, "beta": 96.87}, "sites": [["C", "4e", 0, 0.1221, 0.25], ["C", "8f", 0.0808, 0.0574, 0.6937], ["C", "8f", 0.1548, 0.0876, 0.1142], ["H", "8f", 0.0332, 0.2373, 0.3223], ["H", "8f", 0.0448, 0.1982, 0.6367], ["H", "8f", 0.1208, 0.1518, 0.7685], ["H", "8f", 0.2123, 0.4442, 0.9542], ["O", "8f", 0.1327, 0.3034, 0.052], ["O", "8f", 0.2433, 0.0402, 0.6105]]}}, "notes_on_the_results": {"notes": ["DFT reaches this structure both by itself and after a learned potential has taken the relaxation's first steps. No distortion of lower symmetry was looked for, except any that an order of spins or orbitals brings, so the crystal may be unstable against one.", "Its volume ends 12% smaller and its cell's c ends 7% shorter than in the measured structure from which it began. The calculation leaves out thermal and zero-point expansion.", "The strongest bonds, judged by their lengths, form separate C₅H₈O₄ groups, and the shortest contact between those is H–O at 1.60 Å. Between atoms other than H it is O–O at 2.61 Å.", "Learned potentials relaxed some other structures of this formula and put them higher, and DFT didn't calculate them. The nearest is in space group P2_1/c, and is estimated to lie about 100 meV per atom higher.", "The relaxed crystal is itself among the listed phases, and the Materials Project or the COD lists a sample in its space group.", "No moments survive from a start with parallel spins.", "The band gap is indirect, from a point near k = (0, 0.42, 0) to the zone-boundary point k = (0.5, 0.5, 0). At their nearest, the two edges' k-points lie 0.27 Å⁻¹ apart. The least direct gap lies at a point near k = (0, 0.4, 0). Here k is in the reciprocal axes of the conventional cell."]}, "run_times": {"relaxation_and_ground_state": ["The learned potential PET-MAD, first guess at the structure, which DFT may not use (34 atoms): 15 s on 4 vCPUs (Intel Xeon).", "r²SCAN+rVV10 single point, 2 runs (34 atoms, 30 k-points, spin-polarised): 5 to 6 s each on 16 vCPUs (AMD EPYC).", "r²SCAN+rVV10 relaxation, 5 runs (34 atoms): from 6 s (36 k-points, 2 steps) to 14 s (30 k-points, 15 steps) on 16 vCPUs (AMD EPYC), summing to 44 s.", "r²SCAN+rVV10 single point with band energies, 2 runs (34 atoms, 36 k-points): 6 s (bands at 48 k-points) and 13 s (bands at 87 k-points) on 16 vCPUs (AMD EPYC).", "Together these used 21 vCPU-minutes."]}}